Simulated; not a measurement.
{"formula": "Cs2Cr2UO9(NO3)2", "space_group": "P-1", "property": "electric field gradients and quadrupole couplings", "method": {"name": "r²SCAN", "program": "dft", "known_error": "In our tests on 74 crystals, 83 quadrupole couplings of various elements lay typically 10% from the measured ones, and within 25% four times in five, though small ones can be far off."}, "notes": ["The gradients are for atoms at rest. Vzz is the tensor's principal value of largest size. A coupling is the size of eQVzz/h, for the isotope's tabulated quadrupole moment Q (Stone, IAEA, INDC(NDS)-0833, 2021). A site's number counts its element's sites in the structure's order. The gradients are calculated with harder PAW data than usual, which can change the gradients at elements other than U by about a tenth.", "Spin–orbit coupling is left out, which can move the gradients at and beside U. In our tests it moved some heavy elements' by next to nothing, and Bi's in Bi₂Se₃ by over half.", "The remaining notes are on the crystal's structure and ground state.", "Where empty 5f levels set the gap, that in r²SCAN can be far narrower than a hybrid functional's, and we haven't tested it against measurement.", "With spin–orbit coupling a gap in r²SCAN is usually too narrow, so it needn't be nearer the real one than the gap without."], "caution": "Some of these results are doubtful; see the notes after them.", "values": {"sites": {"Cs1": {"Vzz_1e21_V_per_m2": 5.04, "asymmetry": 0.63, "isotope": "133Cs", "quadrupole_coupling_size_MHz": 0.418, "highest_NQR_line_MHz": 0.086}, "Cs2": {"Vzz_1e21_V_per_m2": 2.11, "asymmetry": 0.23, "isotope": "133Cs", "quadrupole_coupling_size_MHz": 0.175, "highest_NQR_line_MHz": 0.037}, "Cr1": {"Vzz_1e21_V_per_m2": 3.5, "asymmetry": 0.74, "isotope": "53Cr", "quadrupole_coupling_size_MHz": 12.7, "highest_NQR_line_MHz": 6.92}, "Cr2": {"Vzz_1e21_V_per_m2": 3.64, "asymmetry": 0.54, "isotope": "53Cr", "quadrupole_coupling_size_MHz": 13.2, "highest_NQR_line_MHz": 6.91}, "U": {"Vzz_1e21_V_per_m2": 99.7, "asymmetry": 0.07, "Vzz_axis": "towards a neighbouring O"}, "N1": {"Vzz_1e21_V_per_m2": 0.6, "asymmetry": 0.14, "isotope": "14N", "quadrupole_coupling_size_MHz": 0.299, "highest_NQR_line_MHz": 0.234}, "N2": {"Vzz_1e21_V_per_m2": 0.5, "asymmetry": 0.38, "isotope": "14N", "quadrupole_coupling_size_MHz": 0.246, "highest_NQR_line_MHz": 0.208}, "O1": {"Vzz_1e21_V_per_m2": 0.56, "asymmetry": 0.44, "isotope": "17O", "quadrupole_coupling_size_MHz": 0.346, "highest_NQR_line_MHz": 0.1}, "O2": {"Vzz_1e21_V_per_m2": -20.4, "asymmetry": 0.85, "isotope": "17O", "quadrupole_coupling_size_MHz": 12.6, "highest_NQR_line_MHz": 3.42}, "O3": {"Vzz_1e21_V_per_m2": 20.8, "asymmetry": 0.47, "isotope": "17O", "quadrupole_coupling_size_MHz": 12.9, "highest_NQR_line_MHz": 3.71}, "O4": {"Vzz_1e21_V_per_m2": -20.4, "asymmetry": 0.89, "isotope": "17O", "quadrupole_coupling_size_MHz": 12.6, "highest_NQR_line_MHz": 3.39}, "O5": {"Vzz_1e21_V_per_m2": 20.6, "asymmetry": 0.51, "isotope": "17O", "quadrupole_coupling_size_MHz": 12.8, "highest_NQR_line_MHz": 3.66}, "O6": {"Vzz_1e21_V_per_m2": -4.38, "asymmetry": 0.53, "isotope": "17O", "quadrupole_coupling_size_MHz": 2.71, "highest_NQR_line_MHz": 0.774}, "O7": {"Vzz_1e21_V_per_m2": 20.6, "asymmetry": 0.51, "isotope": "17O", "quadrupole_coupling_size_MHz": 12.7, "highest_NQR_line_MHz": 3.65}, "O8": {"Vzz_1e21_V_per_m2": -4.59, "asymmetry": 0.58, "isotope": "17O", "quadrupole_coupling_size_MHz": 2.84, "highest_NQR_line_MHz": 0.807}, "O9": {"Vzz_1e21_V_per_m2": 20.5, "asymmetry": 0.55, "isotope": "17O", "quadrupole_coupling_size_MHz": 12.7, "highest_NQR_line_MHz": 3.61}, "O10": {"Vzz_1e21_V_per_m2": -4.41, "asymmetry": 0.69, "isotope": "17O", "quadrupole_coupling_size_MHz": 2.73, "highest_NQR_line_MHz": 0.759}, "O11": {"Vzz_1e21_V_per_m2": -5.04, "asymmetry": 0.66, "isotope": "17O", "quadrupole_coupling_size_MHz": 3.12, "highest_NQR_line_MHz": 0.873}, "O12": {"Vzz_1e21_V_per_m2": -5.02, "asymmetry": 0.81, "isotope": "17O", "quadrupole_coupling_size_MHz": 3.11, "highest_NQR_line_MHz": 0.847}, "O13": {"Vzz_1e21_V_per_m2": -4.04, "asymmetry": 0.57, "isotope": "17O", "quadrupole_coupling_size_MHz": 2.5, "highest_NQR_line_MHz": 0.71}, "O14": {"Vzz_1e21_V_per_m2": 0.57, "asymmetry": 0.16, "isotope": "17O", "quadrupole_coupling_size_MHz": 0.351, "highest_NQR_line_MHz": 0.105}, "O15": {"Vzz_1e21_V_per_m2": -5.59, "asymmetry": 0.95, "isotope": "17O", "quadrupole_coupling_size_MHz": 3.46, "highest_NQR_line_MHz": 0.923}}}, "structure": {"cell": {"a": 8.227, "b": 8.381, "c": 11.883, "alpha": 71.27, "beta": 88.65, "gamma": 79.13}, "sites": [["Cs", "2i", 0.1891, 0.3584, 0.3947], ["Cs", "2i", 0.2285, 0.0952, 0.0663], ["Cr", "2i", 0.3188, 0.8098, 0.4518], ["Cr", "2i", 0.4906, 0.6757, 0.2564], ["U", "2i", 0.2793, 0.7685, 0.7726], ["N", "2i", 0.1429, 0.1407, 0.7271], ["N", "2i", 0.1854, 0.5626, 0.0104], ["O", "2i", 0.0835, 0.7529, 0.7221], ["O", "2i", 0.0929, 0.2924, 0.7084], ["O", "2i", 0.1248, 0.027, 0.8256], ["O", "2i", 0.1309, 0.4779, 0.1013], ["O", "2i", 0.1532, 0.7259, 0.9738], ["O", "2i", 0.1728, 0.7045, 0.4732], ["O", "2i", 0.2198, 0.0816, 0.6506], ["O", "2i", 0.2605, 0.9933, 0.3545], ["O", "2i", 0.2758, 0.4945, 0.9437], ["O", "2i", 0.3029, 0.6935, 0.2174], ["O", "2i", 0.3764, 0.8315, 0.5773], ["O", "2i", 0.4046, 0.5146, 0.7358], ["O", "2i", 0.4344, 0.1738, 0.8358], ["O", "2i", 0.4711, 0.7867, 0.8284], ["O", "2i", 0.4917, 0.6958, 0.4]], "relaxed_in": "r²SCAN", "starting_structure": "a measured one from the Crystallography Open Database"}, "ground_state": {"method": "r²SCAN", "program": "dft", "energy_above_hull_meV_per_atom": 0, "magnetic_order": "none"}, "notes_on_the_results": {"notes": ["Where the asymmetry is near 1, Vzz's sign and axis say little.", "The remaining notes are on the crystal's structure and ground state.", "The ground state's band edges weren't searched for again with spin–orbit coupling, so its gap with that may be too wide."]}, "run_times": {"this_property": ["r²SCAN single point with electric field gradients (44 atoms, 72 k-points, 800 eV cutoff): 6.2 min on 16 vCPUs (AMD EPYC)."]}}